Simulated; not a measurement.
{"formula": "TbAl3Cl12", "space_group": "P3_112", "property": "surface energy and band edges", "of": {"face": "(1 0 -1 1)", "terminations": ["half a plane of Cl, with Cl at 0.39 Å, Al at 0.91 Å, half a plane of Cl at 1.20 Å, Cl (out of AlCl) at 1.35 Å, half a plane of Cl at 1.95 Å and Al at 2.46 Å beneath it as cut", "Cl, with half a plane of Cl at 0.44 Å, Cl at 0.75 Å, Al (out of AlCl) at 0.95 Å, half a plane of Cl at 1.09 Å, Cl at 1.82 Å, half a plane of Cl at 2.28 Å and AlCl at 2.45 Å beneath it as cut"]}, "method": {"name": "r²SCAN+rVV10 on a slab", "program": "our DFT code"}, "notes": ["The cut isn't flat, but goes round some atoms.", "The cut breaks 0.5 Al–Cl (2.15 Å) and 0.5 Tb–Cl (2.87 Å) bonds per nm², for the two new faces together.", "The slab's two sides differ, so its energy and stress are their means, and any pair of numbers is in the order of the terminations.", "The slab is bare and stoichiometric. A learned potential (PET-OMat) chose its cut.", "The remaining notes are on the crystal's structure and ground state.", "Tb is calculated as trivalent, with its 4f electrons held in the core, so their moment and levels are left out. Its PAW file is pslibrary's, regenerated with an added f projector that was set by agreement with VASP.", "The gap in r²SCAN+rVV10 is usually too narrow, but the 4f levels that are left out, above all Pr's and Tb's, can really lie inside a wide gap, and make the real one narrower still."], "caution": "Some of these results are doubtful; see the notes after them.", "structure": {"cell": {"a": 10.34, "c": 15.33}, "sites": [["Tb", "3a", 0.1691, 0.8309, "1/3"], ["Al", "3b", 0.9281, 0.0719, "5/6"], ["Al", "6c", 0.0299, 0.4423, 0.2654], ["Cl", "6c", 0.0097, 0.1754, 0.5145], ["Cl", "6c", 0.0207, 0.4787, 0.6087], ["Cl", "6c", 0.1577, 0.3384, 0.2845], ["Cl", "6c", 0.1611, 0.504, 0.8044], ["Cl", "6c", 0.2805, 0.1306, 0.3852], ["Cl", "6c", 0.5006, 0.1814, 0.8755]], "relaxed_in": "r²SCAN+rVV10", "starting_structure": "a calculated one from the Materials Project", "slab": {"atoms": 144, "thickness_A": 23.2, "surface_cell": {"a": 10.34, "b": 18.49, "gamma": 73.8}}}, "values": {"mean_surface_energy_J_per_m2": null, "ionisation_energy_eV": null, "electron_affinity_eV": null}, "ground_state": {"method": "r²SCAN+rVV10", "program": "our DFT code", "energy_above_hull_meV_per_atom": 39, "magnetic_order_without_4f_moments": "none"}, "notes_on_the_results": {"notes": ["As cut, the slab has an electric field inside, from a polar cut or from charge that passes between its sides, and it wasn't relaxed. Another termination of this face needn't have one. Such a field tilts a slab's levels, and makes its energy depend on its thickness. So its figures are unreliable, and none is given as a value."], "on_the_method": {"known_error": "None applies, since it gives no value."}}, "run_times": {"this_property": ["The learned potential PET-OMat, first guess at the structure, which DFT may not use (48 atoms): 19 s on 4 vCPUs (AMD EPYC).", "The learned potential PET-OMat, screening and relaxations of candidate slabs, 6 runs: from 9 s (at most 128 atoms) to 9.1 min (at most 200 atoms, 8 faces) on 16 vCPUs, summing to 25 min.", "Our DFT code, r²SCAN+rVV10 single point, 19 runs: from 19 s (48 atoms, 10 k-points) to 15 min (144 atoms, 18 k-points, cell with vacuum) on 16 vCPUs, summing to 46 min.", "Our DFT code, r²SCAN+rVV10 relaxation in a fixed cell, 6 runs (cell with vacuum): from 1.9 min (96 atoms, 4 k-points, 6 steps) to 6.9 min (144 atoms, 2 k-points, 15 steps) on 16 vCPUs, summing to 25 min.", "Our DFT code, r²SCAN+rVV10 single point with band energies, 3 runs: from 13 s (48 atoms, 2×2×2 k-mesh, bands at 1 k-point) to 5.4 min (144 atoms, 4 k-points, bands at 14 k-points, cell with vacuum) on 16 vCPUs, summing to 8.5 min.", "Our DFT code, HSE06 single point, 3 runs: from 1.9 min (48 atoms, 3 k-points) to 60 min (96 atoms, 2 k-points, cell with vacuum) on 32 vCPUs, summing to 96 min.", "Together these used 79 vCPU-hours.", "These runs were for 6 cuts of its faces together."]}}